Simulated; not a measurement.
{"formula": "CuIn2Te4", "space_group": "C2/m", "property": "optical response and colour of a metal", "method": {"name": "r²SCAN+rVV10", "program": "dft", "known_error": "In our tests on 21 metals, its reflectance near 633 nm missed the measured one by 4 percentage points in the median, but by 19 to 28 in copper, TiN and AuAl₂, and in an earlier test by 38 in VN."}, "notes": ["The spectrum is that of independent particles, without local fields or spin–orbit coupling. The free electrons' damping isn't calculated, but taken as 0.1 eV. The transitions between bands are smeared by 0.1 eV, and their lifetimes, which would smooth peaks and dips, are left out.", "A reflectance is a flat surface's at normal incidence, and the colour is that of its mirror reflection in daylight. They and ε are means over polarisations. The film is free-standing and has that mean ε, and the sunlight is AM1.5G. The sphere is far smaller than the wavelength, and a value for a range is a mean over photon energy. The dip is the lowest clear local minimum from 390 to 750 nm, and its place is only rough.", "The lowest plasmon is taken as the first energy at which ε₁ rises through zero with an ε₂ under 2, or under 5 if that zero is sharp. The strongest peak of energy loss can lie far higher. Over 8 eV ε₁ often grazes zero, so the plasmon can be many eV wide, and another zero could have counted. Its energy hasn't been tested against measurement."], "structure": {"cell": {"a": 13.455, "b": 4.137, "c": 7.637, "beta": 102.58}, "sites": [["Cu", "2a", 0, 0, 0], ["In", "4i", 0.3129, 0, 0.3449], ["Te", "4i", 0.1095, 0, 0.4051], ["Te", "4i", 0.377, 0, 0.0228]], "relaxed_in": "r²SCAN+rVV10", "starting_structure": "a calculated one from the Alexandria database"}, "values": {"unscreened_plasma_energy_of_free_electrons_eV": 2.53, "least_unscreened_plasma_energy_over_polarisations_eV": 0.95, "polarisation_of_plasmon_and_onset": "in the direction in which the crystal conducts best", "lowest_plasmon_eV": 15.09, "interband_onset_eV": null, "reflectance_percent": {"450 nm": 41, "550 nm": 37, "633 nm": 34, "650 nm": 34}, "permittivity_at_633_nm": {"ε1": 9.9, "ε2": 7.5}, "dip_in_reflectance": {"wavelength_nm": 740, "reflectance_percent": 33}, "interband_ε2": {"0.5 eV": 9.4, "0.75 eV": 12, "1 eV": 11, "1.25 eV": 8.7, "1.5 eV": 9.0, "2 eV": 7.5, "3 eV": 15, "5 eV": 11}, "colour_CIELAB": {"L*": 67, "a*": -1, "b*": -5, "C*": 5}, "sunlight_absorbed_by_an_opaque_piece_percent": 61, "daylight_through_a_10_nm_film_percent": 38, "width_of_hyperbolic_range_eV": 0.19, "absorption_of_a_small_sphere_in_water_um2_per_um3": {"400 to 700 nm": 10, "700 to 1350 nm": 6.9}, "mean_interband_ε2_from_800_to_2500_nm": 10}, "ground_state": {"method": "r²SCAN+rVV10", "program": "dft", "energy_above_hull_meV_per_atom": 87, "magnetic_order": "none"}, "notes_on_the_results": {"notes": ["The free electrons' plasma energy is 2.53 eV (3.1 along a, 2.9 along b and 0.9 perpendicular to the ab plane). The plasmon is given for light polarised in the direction in which the crystal conducts best. That polarisation's ε₁ first rises through zero at 0.54 eV, but with an ε₂ of 18 that is too damped to count as a plasmon. The lowest zero that is sharp, or has little loss, is the plasmon at 15.09 eV.", "Up to 8 eV, the mean ε₂ of the transitions between bands has local peaks of 12 at 0.8 eV, 16 at 2.8 eV and 12 at 4.8 eV. For light polarised in the direction in which the crystal conducts best, the ε₂ of the transitions between bands is already over 1 at 0.3 eV, the lowest energy that is looked at, so no onset is given. A clear window, in which it stays under 1 just above the plasmon, is looked for only where the plasmon lies under 5 eV.", "At 633 nm, depending on the polarisation, the reflectance runs from 31 to 38%, a contrast of 7 points.", "The absorption of a small sphere of it in water has no strong, clear peak between 0.5 and 5 eV, but rises to 49 μm² per μm³ by 5 eV. The sphere's plasmon needs ε₁ near −3.5 and a small ε₂.", "From 0.3 eV, the lowest energy that is looked at, to 0.49 eV the crystal is hyperbolic: ε₁ is negative for one polarisation and positive for another, and in both larger in size than ε₂. The loss matters least at 0.30 eV, where ε is −67 + 37i along a and 6.9 + 3.3i perpendicular to the ab plane. Its upper end is set by the negative ε₁, and just beyond it ε is −24 + 24i along b."]}, "run_times": {"this_property": ["r²SCAN+rVV10 single point with independent-particle optics (7 atoms, 384 k-points, 112 bands, k·p interpolation between the k-points): 72 s on 16 vCPUs (Intel Xeon)."]}}